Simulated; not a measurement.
{"formula": "RbPt2S3", "space_group": "R-3m", "property": "point defect", "of": {"defect": "F on S's site"}, "method": {"name": "HSE06 supercell at one k-point, with the atoms held where r²SCAN left them after a search in PBEsol, and corrected for its size", "program": "VASP 6.6.1, with our DFT code for the band gap and the permittivities, and pydefect 0.10.1 for the correction"}, "notes": ["Charges from +1 to −1 were calculated, in a supercell of 48 atoms whose images lie 10.6 Å apart. There, at one mean-value k-point, away from Γ, VASP relaxed nine defect structures with PBEsol, and then, with r²SCAN, the best at each charge that the defect held. A relaxation stops, often at its first step in the second functional, once it is predicted to gain under 4 meV more in the first or 8 meV in the second, and that gain is counted. One that runs out of steps may have up to 50 meV left. The size correction (after Kumagai and Oba) uses a static permittivity of 5.3 to 12.5 by axis.", "Only the nearest neighbours are listed, so longer bonds may be left out.", "The remaining notes are on the crystal's structure and ground state.", "The gap in r²SCAN is typically 20 to 30% too narrow, by our tests.", "With spin–orbit coupling a gap in r²SCAN is usually too narrow, so it needn't be nearer the real one than the gap without."], "values": {"host_band_gap_eV": 2.17, "stable_charges": [1, 0, -1], "transition_levels": [{"charges": "+1/0", "above_valence_band_eV": 0.96, "below_conduction_band_eV": 1.21}, {"charges": "0/-1", "above_valence_band_eV": 1.66, "below_conduction_band_eV": 0.51}]}, "structure": {"cell": {"a": 7.096, "c": 20.192}, "sites": [["Rb", "6c", 0, 0, 0.194], ["Pt", "3a", 0, 0, 0], ["Pt", "9e", 0.5, 0, 0], ["S", "18h", 0.1628, 0.8372, 0.6086]], "relaxed_in": "r²SCAN", "starting_structure": "a calculated one from the Materials Cloud three-dimensional crystals database, as copied in the data set Massive Atomic Diversity"}, "ground_state": {"method": "r²SCAN", "program": "our DFT code", "energy_above_hull_meV_per_atom": 0, "magnetic_order": "none"}, "notes_on_the_results": {"notes": ["VASP then ran HSE06 on three of the defect's structures and on the perfect cell, with the atoms held. Those are the states that were stable in r²SCAN or might become so, and the hybrid hasn't tested any other charge. The valence-band top is the perfect cell's highest level, moved by r²SCAN's step from its k-point to the true top, and the gap of 2.2 eV is HSE06's by our DFT code. These values leave out spin–orbit coupling, which narrows the ground state's gap by 0.10 eV.", "As the Fermi level rises through the gap, the defect's charge goes from +1 to 0, then −1. (+1/0) lies 0.96 eV above the valence-band top and 1.21 eV below the conduction-band bottom. (0/−1) lies 1.66 eV above the valence-band top and 0.51 eV below the conduction-band bottom.", "Counting from the valence-band top, the study from r²SCAN's energies, in the same gap, has (+1/0) at 1.05 eV; (0/−1) at 1.67 eV.", "At a charge of +1, it has 3 Pt at 2.23 to 2.41 Å, where S had 3 Pt at 2.34 to 2.40 Å. At a charge of 0, with one unpaired electron and 81% of the atoms' spin on one Pt and one S, it has 2 Pt at 2.17 Å, where S had 3 Pt at 2.34 to 2.40 Å (of which 1 Pt is now 2.85 Å away), and lies 0.4 Å off the site. At a charge of −1, it has 2 Pt at 2.18 Å, where S had 3 Pt at 2.34 to 2.40 Å (of which 1 Pt is now 2.98 Å away), and lies 0.6 Å off the site, and one Rb atom has moved 0.8 Å towards the defect's site."], "on_the_method": {"known_error": "Twenty donors' levels were 0.13 eV from measured ones on average, but the eight deeper than 0.1 eV were 0.3 off and the worst 1.2."}}, "run_times": {"this_property": ["Our DFT code, r²SCAN single point (12 atoms, 50 k-points): 7 s on 4 vCPUs (AMD EPYC).", "Our DFT code, HSE06 single point with band energies (12 atoms, 4×4×4 k-mesh, bands at 1 k-point): 53 s on 16 vCPUs (AMD EPYC).", "Our DFT code, r²SCAN single point with band energies (12 atoms, 4×4×4 k-mesh, bands at 4 k-points): 9 s on 4 vCPUs (AMD EPYC).", "Our DFT code, r²SCAN DFPT Γ-point phonons, permittivity and Born charges with their ground state (12 atoms, 108 k-points, further k-points of its own for the field's response): 54 s on 16 vCPUs (AMD EPYC).", "pydefect, finite-size charge corrections, 10 runs: 2 to 3 s each on 4 vCPUs (AMD EPYC), summing to 25 s.", "Its runs, timed or not, include those on the perfect crystal, and the semilocal search for the defect's structures."]}}